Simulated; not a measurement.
{"formula": "Li2CdSiO4", "space_group": "Pmn2_1", "property": "quasiparticle band gap", "method": {"name": "G₀W₀ from r²SCAN, without phonons or spin–orbit coupling, but for the values that name the coupling", "program": "dft", "known_error": "In our tests on 25 oxides such as SnO₂, CaO and LaAlO₃, G₀W₀ from r²SCAN missed 12 measured band gaps by 0.4 eV on average, either way, and lay 0.3 above 13 edges of absorption."}, "notes": ["For the gap with spin–orbit coupling, each band edge is moved as the coupling moves it in r²SCAN.", "Excitons absorb light below this gap: by some tens of meV in a covalent semiconductor, by up to several tenths of an eV in an oxide, and by 1 to 4 eV where molecular ions or separate groups, such as NO₂⁻ or VO₄³⁻, hold them.", "The DFT code gives the quasiparticle levels, and our own scripts extrapolate them in plane waves and k-points and interpolate them onto a denser mesh of k-points.", "Coordinates of k are in the reciprocal axes of the conventional cell."], "caution": "Some of these results are doubtful; see the notes after them.", "values": {"band_gap_eV": 5.64, "gap_type": "indirect", "valence_top_at": "zone-boundary point k = (0.5, 0, 0.5)", "conduction_bottom_at": "Γ", "least_direct_gap_eV": 6.04, "least_direct_gap_at": "Γ", "numerical_error_eV": 0.09, "quasiparticle_weight_at_valence_top": 0.79, "quasiparticle_weight_at_conduction_bottom": 0.85, "gap_between_the_same_states_in_r²SCAN_eV": 3.48, "gap_between_the_same_states_with_bare_exchange_eV": 12.7, "band_gap_with_spin_orbit_eV": 5.64, "least_direct_gap_with_spin_orbit_eV": 6.04}, "structure": {"cell": {"a": 6.505, "b": 5.323, "c": 5.043}, "sites": [["Li", "4b", 0.2495, 0.1703, 0], ["Cd", "2a", 0, 0.3226, 0.4962], ["Si", "2a", 0, 0.6871, 0.0071], ["O", "2a", 0, 0.3854, 0.9329], ["O", "2a", 0, 0.7112, 0.3305], ["O", "4b", 0.2024, 0.8272, 0.8831]], "relaxed_in": "r²SCAN", "starting_structure": "a calculated one from the Materials Cloud three-dimensional crystals database, as copied in the data set Massive Atomic Diversity"}, "ground_state": {"method": "r²SCAN", "program": "dft", "energy_above_hull_meV_per_atom": 0, "band_gap_eV": 3.48, "magnetic_order": "none"}, "notes_on_the_results": {"notes": ["Those differ slightly, which adds to the error of any difference between the runs, and can by itself fail a check.", "On 32 k-points, with the screening and the empty bands cut off at 100 eV, G₀W₀'s gap is an unconverged 5.13 eV. Extrapolating the mesh, from 16 and 32 points, changes that by −0.01 eV. Extrapolating the basis, by runs with harder PAW files and cutoffs of up to 260 eV on a coarser mesh, and by a remainder that is fitted to higher cutoffs in small cells, changes it by +0.52 eV. The numerical error is about ±0.09 eV, mostly from the basis.", "Spin–orbit coupling changes r²SCAN's gap by under 0.02 eV."]}, "run_times": {"this_property": ["G₀W₀@r²SCAN quasiparticle energies with their ground state, 3 runs (16 atoms, 451 bands, 100 eV screening cutoff): from 9 s (4 k-points) to 68 s (32 k-points) on 4 vCPUs (AMD EPYC), summing to 1.8 min.", "G₀W₀@r²SCAN quasiparticle energies with their ground state, 2 runs (16 atoms, 4 k-points): 73 s (481 bands, 105 eV screening cutoff) and 3.1 min (895 bands, 165 eV screening cutoff) on 4 vCPUs (AMD EPYC).", "G₀W₀@r²SCAN quasiparticle energies with their ground state (16 atoms, 4 k-points, 1,717 bands, 260 eV screening cutoff): 5.4 min on 16 vCPUs (AMD EPYC).", "r²SCAN single point with band energies (16 atoms, 72 k-points, bands at 7 k-points): 9 s on 4 vCPUs (AMD EPYC).", "r²SCAN+SOC single point with band energies (16 atoms, 72 k-points, with a search for the band edges over many further k-points): 11 s on 16 vCPUs (AMD EPYC).", "Together these used 1.9 vCPU-hours."]}}